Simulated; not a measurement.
{"formula": "Ca2Sn3", "space_group": "Cmce", "property": "optical response and colour of a metal", "method": {"name": "r²SCAN", "program": "dft", "known_error": "In our tests on 21 metals, its reflectance near 633 nm missed the measured one by 4 percentage points in the median, but by 19 to 28 in copper, TiN and AuAl₂, and in an earlier test by 38 in VN."}, "notes": ["The spectrum is that of independent particles, without local fields or spin–orbit coupling. The free electrons' damping isn't calculated, but taken as 0.1 eV. The transitions between bands are smeared by 0.1 eV, and their lifetimes, which would smooth peaks and dips, are left out.", "A reflectance is a flat surface's at normal incidence, and the colour is that of its mirror reflection in daylight. They and ε are means over polarisations. The film is free-standing and has that mean ε, and the sunlight is AM1.5G. The sphere is far smaller than the wavelength, and a value for a range is a mean over photon energy. The dip is the lowest clear local minimum from 390 to 750 nm, and its place is only rough.", "The lowest plasmon is taken as the first energy at which ε₁ rises through zero with an ε₂ under 2, or under 5 if that zero is sharp. The strongest peak of energy loss can lie far higher. Over 8 eV ε₁ often grazes zero, so the plasmon can be many eV wide, and another zero could have counted. Its energy hasn't been tested against measurement."], "structure": {"cell": {"a": 6.63, "b": 10.609, "c": 8.406}, "sites": [["Ca", "8f", 0, 0.1503, 0.3958], ["Sn", "4a", 0, 0, 0], ["Sn", "8e", 0.25, 0.3868, 0.25]], "relaxed_in": "r²SCAN", "starting_structure": "a calculated one from the Alexandria database"}, "values": {"unscreened_plasma_energy_of_free_electrons_eV": 4.29, "least_unscreened_plasma_energy_over_polarisations_eV": 2.23, "polarisation_of_plasmon_and_onset": "along a", "lowest_plasmon_eV": 11.99, "interband_onset_eV": null, "reflectance_percent": {"450 nm": 58, "550 nm": 52, "633 nm": 54, "650 nm": 55}, "permittivity_at_633_nm": {"ε1": -0.71, "ε2": 16}, "dip_in_reflectance": {"wavelength_nm": 560, "reflectance_percent": 51}, "interband_ε2": {"0.5 eV": 48, "0.75 eV": 32, "1 eV": 23, "1.25 eV": 17, "1.5 eV": 17, "2 eV": 15, "3 eV": 15, "5 eV": 5.4}, "plasmonic_quality_−ε1/ε2_at_633_nm": 0.05, "colour_CIELAB": {"L*": 78, "a*": 2, "b*": -4, "C*": 5}, "sunlight_absorbed_by_an_opaque_piece_percent": 42, "daylight_through_a_10_nm_film_percent": 27, "width_of_hyperbolic_range_eV": 1.02, "absorption_of_a_small_sphere_in_water_um2_per_um3": {"400 to 700 nm": 13, "700 to 1350 nm": 4.0}, "mean_interband_ε2_from_800_to_2500_nm": 25}, "ground_state": {"method": "r²SCAN", "program": "dft", "energy_above_hull_meV_per_atom": 137, "magnetic_order": "none"}, "notes_on_the_results": {"notes": ["The free electrons' plasma energy is 4.29 eV (6.1 along a, 2.2 along b and 3.6 along c). The plasmon is given for light polarised along a, where the crystal conducts best. With the transitions between bands, the lowest plasmon lies at 11.99 eV, where that polarisation's ε₁ rises through zero and ε₂, with the free electrons' part, is 0.18.", "Up to 8 eV, the mean ε₂ of the transitions between bands has a local peak of 18 at 2.5 eV. For light polarised along a, the ε₂ of the transitions between bands is already over 1 at 0.3 eV, the lowest energy that is looked at, so no onset is given. A clear window, in which it stays under 1 just above the plasmon, is looked for only where the plasmon lies under 5 eV.", "At 633 nm, by axis, ε is −11 + 14i along a, 12 + 9.9i along b and −3.5 + 23i along c. Depending on the polarisation, it reflects 66% along a, 38% along b and 59% along c, a contrast of 28 points.", "The absorption of a small sphere of it in water has no strong, clear peak between 0.5 and 5 eV, but rises to 99 μm² per μm³ by 5 eV. The sphere's plasmon needs ε₁ near −3.5 and a small ε₂.", "From 0.79 eV to 1.81 eV the crystal is hyperbolic: ε₁ is negative for one polarisation and positive for another, and in both larger in size than ε₂. The loss matters least at 1.28 eV, where ε is −34 + 23i along a, 13 + 6.4i along b and 2.5 + 24i along c. Its lower end is set by the positive ε₁, and just beyond it ε is 6.4 + 6.7i along b. Its upper end is set by the negative ε₁, and just beyond it ε is −13 + 13i along a.", "The remaining notes are on the crystal's structure and ground state.", "Another structure of this formula, one from Alexandria in space group P4/mbm, lies 84 meV per atom below the crystal."]}, "run_times": {"this_property": ["r²SCAN single point with independent-particle optics (10 atoms, 192 k-points, 48-point k-mesh for the optics, 164 bands, k·p interpolation between the k-points): 3.6 min on 4 vCPUs (Intel Xeon)."]}}